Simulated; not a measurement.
{"formula": "FrGaO2", "space_group": "Ima2", "property": "spin–orbit splittings at the band edges", "method": {"name": "r²SCAN with spin–orbit coupling", "program": "dft", "known_error": "In our tests on 11 semiconductors with no atom heavier than tellurium, r²SCAN's split-off energies were typically 5% under the measured ones (in Carrier and Wei, arXiv:cond-mat/0403409), while its gaps are usually too narrow, and its spin splittings have had only one test against measurement (Sakano et al., arXiv:1205.3005)."}, "notes": ["The bands, and so the gap, were made self-consistent with spin–orbit coupling, with no atom moved.", "The remaining notes are on the crystal's structure and ground state.", "Nearly all the compounds of Fr from which the hull is built are copies of like elements' compounds, so a missing competing phase is likelier than usual.", "The gap in r²SCAN is typically 20 to 30% too narrow, by our tests."], "structure": {"cell": {"a": 5.963, "b": 8.435, "c": 5.906}, "sites": [["Fr", "4b", 0.25, 0.1257, 0], ["Ga", "4b", 0.25, 0.6258, 0.0013], ["O", "4a", 0, 0, 0.5411], ["O", "4b", 0.25, 0.7136, 0.7146]], "relaxed_in": "r²SCAN", "starting_structure": "a guess, made by putting other elements into another crystal's structure, with its cell estimated from like compounds, by learned potentials and a fit to DFT's volumes"}, "values": {"r²SCAN_gap_without_the_coupling_eV": 3.54, "r²SCAN_gap_with_the_coupling_eV": 3.54, "valence_top_at": "Γ", "conduction_bottom_at": "Γ", "valence_spin_splitting_meV": 1, "valence_spin_splitting_coefficient_α_eV_Å": 0.08, "conduction_spin_splitting_meV": 0, "conduction_spin_splitting_coefficient_α_eV_Å": "under 0.05"}, "ground_state": {"method": "r²SCAN", "program": "dft", "energy_above_hull_meV_per_atom": 0, "magnetic_order": "none"}, "notes_on_the_results": {"notes": ["Without the coupling, neither edge is a threefold level that lies clear of the other bands, so no split-off energy is given.", "Spins at the valence edge: the band's two branches lie within 1 meV of each other. Near Γ they part by 2αk, with a linear coefficient α of 0.08 eV Å along [1 0 0], under 0.05 along [0 1 0], and next to nothing at right angles to both. The spins keep mostly to one axis, along [0 1 0]. Their component along it makes up 91% of their squared length, with each direction of k weighted by its splitting squared. Rashba's pattern makes up 78% of the spins' squared length, with the same weights.", "Spins at the conduction edge: the band's two branches lie within 1 meV of each other. Near Γ they have no splitting that is linear in k, or one with a coefficient under 0.05 eV Å. The fit gives about 0.008, which is too small to be resolved here.", "The remaining notes are on the crystal's structure and ground state.", "The crystal's relaxation began in space group Pna2_1 with 16 atoms in the primitive cell, and ended within 0.03 Å of the higher symmetry of space group Ima2."]}, "run_times": {"this_property": ["r²SCAN+SOC single point with band energies (8 atoms, 4×4×4 k-mesh, with a search for the band edges over many further k-points): 61 s on 16 vCPUs (Intel Xeon)."]}}